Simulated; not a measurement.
{"formula": "Ag2MgSnS4", "space_group": "P-42m", "property": "self-trapping of a carrier as a small polaron", "of": {"carrier": "electron"}, "method": {"name": "r²SCAN supercell at one k-point, searched from several distortions in PBEsol, with the carrier's self-interaction avoided by taking its energy from an orbital of the distorted, neutral cell and its forces from a run with a twentieth of it, and corrected for the cell's size", "program": "VASP 6.6.1, with our DFT code for the permittivities, and pydefect 0.10.1 for the correction", "known_error": "In 34 cases in oxides and halides, of which only three were free holes, it agreed with measurement on whether a carrier traps itself."}, "notes": ["A starting distortion around a single atom was calculated for Sn and Ag, and for no other element.", "The values leave out spin–orbit coupling.", "The remaining notes are on the crystal's structure and ground state.", "r²SCAN puts Cu's and Ag's filled d levels too high, so such a compound's gap is typically 0.6 to 1.1 eV too narrow, and can close."], "caution": "The crystal's structure or ground state is in some doubt; see the notes after the results.", "structure": {"cell": {"a": 5.65, "c": 5.98}, "sites": [["Ag", "2e", 0.5, 0, 0], ["Mg", "1b", 0.5, 0.5, 0.5], ["Sn", "1c", 0, 0, 0.5], ["S", "4n", 0.2471, 0.2471, 0.2653]], "relaxed_in": "r²SCAN", "starting_structure": "a calculated one, made by putting other elements into a structure from the Materials Project or the Crystallography Open Database and relaxing it with the learned potential PET-OMat"}, "values": {"trapping_energy_eV": 0.0}, "ground_state": {"method": "r²SCAN", "program": "our DFT code", "energy_above_hull_meV_per_atom": 22, "magnetic_order": "none"}, "notes_on_the_results": {"notes": ["The supercell has 48 atoms, and its images lie 10.0 Å apart. In that cell, at one mean-value k-point, away from Γ, VASP relaxed two starting distortions with PBEsol, and then with r²SCAN the lowest that stayed localised and the likeliest that didn't. In r²SCAN, at that k-point, the undistorted cell's lowest empty orbital is 49% on S, 41% on Sn and 8% on Ag, counting only what lies within spheres about the atoms, which would miss much of it if it is s-like. The electron's level is the energy of the lowest empty orbital of the distorted, neutral cell.", "A localised electron is only metastable, and costs 0.44 eV more than a free one at the conduction-band bottom. So the trapping energy is given as 0. Its level lies 0.03 eV below that edge, and the distortion costs 0.47 eV.", "27% of its orbital is on one Sn, with 48% in all on four S nearby. The Sn's 4 bonds to S, of 2.42 Å, lengthen by 0.14 Å.", "These energies already include pydefect's correction for the cell's small size, mostly for the ions' polarisation beyond it. It lowers the electron's energy by 0.08 eV and deepens its level by 0.17 eV, but those parts depend on the supercell, and only the totals belong to the crystal. The correction uses a high-frequency permittivity of 5.7 to 6.4 by axis, and a static permittivity of 8.3 to 8.6 by axis.", "The remaining notes are on the crystal's structure and ground state.", "Another structure of this formula, one from Alexandria in space group I-4, lies 17 meV per atom below the crystal."]}, "run_times": {"this_property": ["Our DFT code, r²SCAN single point (8 atoms, 48 k-points): 9 s on 4 vCPUs (Intel Xeon).", "Our DFT code, r²SCAN DFPT Γ-point phonons, permittivity and Born charges with their ground state (8 atoms, 128 k-points, further k-points of its own for the field's response): 35 s on 16 vCPUs (AMD EPYC).", "pydefect, finite-size charge corrections, 2 runs: 2 to 3 s each on 4 vCPUs (AMD EPYC)."]}}